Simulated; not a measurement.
{"formula": "Mg3Co2Ga3", "space_group": "Pnma", "property": "electric field gradients and quadrupole couplings", "method": {"name": "r²SCAN", "program": "dft", "known_error": "In our tests on 74 crystals, none a known magnet or with a U, 83 quadrupole couplings lay typically 10% from the measured ones, but small ones can be far off, and in four salts with nearly degenerate d orbitals Fe's Mössbauer splittings were mostly 1.6 to 3 times too large."}, "notes": ["The gradients are for atoms at rest. Vzz is the tensor's principal value of largest size. A coupling is the size of eQVzz/h, for the isotope's tabulated quadrupole moment Q (Stone, IAEA, INDC(NDS)-0833, 2021). A site's number counts its element's sites in the structure's order.", "The gradients are those of the magnetic state, whose order, uneven filling of the orbitals or slight distortion can give a site a gradient or an asymmetry that the structure's symmetry forbids. Where it makes a site's atoms differ, the largest is given. An NQR line leaves out the hyperfine field of that order, which would split it.", "The remaining notes are on the crystal's structure and ground state.", "r²SCAN puts the magnetic metals Cr, Fe and Co too low in energy beside many of their compounds, so one that has been made can seem unstable, most of all where that element is among its competing phases.", "r²SCAN can give a metal moments that are too large, or that the real one lacks, and can choose the wrong order."], "caution": "Some of these results are doubtful; see the notes after them.", "values": {"sites": {"Mg1": {"Vzz_1e21_V_per_m2": 1.74, "asymmetry": 0.06, "isotope": "25Mg", "quadrupole_coupling_size_MHz": 8.39, "highest_NQR_line_MHz": 2.52}, "Mg2": {"Vzz_1e21_V_per_m2": -1.45, "asymmetry": 0.64, "isotope": "25Mg", "quadrupole_coupling_size_MHz": 7.0, "highest_NQR_line_MHz": 1.96}, "Co": {"Vzz_1e21_V_per_m2": 3.4, "asymmetry": 0.35, "isotope": "59Co", "quadrupole_coupling_size_MHz": 34.5, "highest_NQR_line_MHz": 7.31}, "Ga1": {"Vzz_1e21_V_per_m2": -10.1, "asymmetry": 0.51, "Vzz_axis": "along b", "isotope": "69Ga", "quadrupole_coupling_size_MHz": 41.9, "highest_NQR_line_MHz": 21.9}, "Ga2": {"Vzz_1e21_V_per_m2": 12.7, "asymmetry": 0.65, "Vzz_axis": "at 81° to its shortest bond (to Co)", "isotope": "69Ga", "quadrupole_coupling_size_MHz": 52.7, "highest_NQR_line_MHz": 28.2}}}, "structure": {"cell": {"a": 7.523, "b": 13.421, "c": 5.256}, "sites": [["Mg", "4c", 0.1988, 0.25, 0.1288], ["Mg", "8d", 0.0479, 0.1095, 0.6058], ["Co", "8d", 0.0923, 0.599, 0.9029], ["Ga", "4c", 0.3603, 0.25, 0.6064], ["Ga", "8d", 0.1967, 0.041, 0.1232]], "relaxed_in": "r²SCAN", "starting_structure": "a calculated one from the Alexandria database"}, "ground_state": {"method": "r²SCAN", "program": "dft", "energy_above_hull_meV_per_atom": 63, "magnetic_order": "antiferromagnetic", "kind_of_order_is_decided_in_this_method": false}, "notes_on_the_results": {"notes": ["By Löwdin's projections, Ga1's p orbital along the axis of Vzz holds 1.09 electrons, and the two across it 1.07 each on average; Ga2's p orbital along the axis of Vzz holds 0.82 electrons, and the two across it 1.00 each on average. These counts move charge from anions to cations, so they compare only between sites with like neighbours, and to about 0.03 electron. In our tests an imbalance of under 0.2 electron followed the gradient poorly.", "At Mg1, Mg2 and Co, a coarser mesh of k-points may change the gradient by up to a quarter, or by 0.04 × 10²¹ V/m² where it is small.", "The remaining notes are on the crystal's structure and ground state.", "The magnetic order is undecided, since the lowest states are too close to rank with confidence."]}, "run_times": {"this_property": ["r²SCAN single point with electric field gradients, 2 runs (32 atoms, spin-polarised): 2.3 min (96 k-points) and 6.9 min (192 k-points) on 16 vCPUs (Intel Xeon).", "r²SCAN single point (32 atoms, 180 k-points, spin-polarised): 7.7 min on 16 vCPUs (Intel Xeon).", "Together these used 4.5 vCPU-hours."]}}